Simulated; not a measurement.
{"formula": "Hf2Co12P7", "space_group": "P-6", "property": "surface energy and work function", "of": {"face": "(1 1 -2 0)", "terminations": ["Hf (out of Hf2P), with CoP at 0.78 Å and P at 1.30 Å beneath it as cut", "Co, with HfP (out of Hf2P) at 0.16 Å, Co at 0.30 Å, CoP at 0.96 Å and CoP at 1.50 Å beneath it as cut"]}, "method": {"name": "r²SCAN on a slab", "program": "dft", "known_error": "In our r²SCAN tests on four faces of Fe and Ni, work functions were 0.25 to 1.0 eV too low, and Fe's mean surface energy matched measurement; other magnets' are untested."}, "notes": ["The slab was started in the crystal's magnetic order, and no other was tried at the face.", "The surface stress is rough: in our test on one face of a metal, it went from 0.8 to 1.9 N/m with the mesh and the thickness.", "The moments are sizes, for each element's outermost atoms, however deep those lie. Each is within a sphere whose radius is about 0.4 of its atom's shortest bond, so a change in that bond at the face changes the value by that alone.", "The cut isn't flat, but goes round some atoms.", "The cut breaks 24.1 Hf–Co (2.84 to 3.31 Å), 18.5 Co–P (2.11 to 2.52 Å), 16.7 Co–Co (2.52 to 2.65 Å) and 7.4 Hf–P (2.74 to 2.75 Å) bonds per nm², for the two new faces together.", "The slab's two sides differ, so its energy and stress are their means, and any pair of numbers is in the order of the terminations.", "The slab is bare and stoichiometric. A learned potential (PET-OMat) chose its cut and starting positions, from which r²SCAN relaxed it, with its middle held. A reconstruction may have been missed, and no other thickness was tried.", "The values leave out spin–orbit coupling.", "The remaining notes are on the crystal's structure and ground state.", "r²SCAN can give a metal moments that are too large, or that the real one lacks, and can choose the wrong order."], "values": {"mean_surface_energy_J_per_m2": 2.35, "work_function_eV": [3.96, 4.17], "mean_tensile_surface_stress_averaged_over_directions_N_per_m": 0.3, "outer_atoms_move_out_from_slab_middle_A": [{"Hf": -0.4}, {"Co": -0.04}], "moment_within_spheres_of_topmost_atoms_μB": [{"Co": 0.18}, {"Co": 1.31}], "their_moment_within_spheres_in_the_crystal_μB": [{"Co": 0.43}, {"Co": 0.48}]}, "structure": {"cell": {"a": 8.827, "c": 3.527}, "sites": [["Hf", "1a", 0, 0, 0], ["Hf", "1d", "1/3", "2/3", 0.5], ["Co", "3j", 0.1039, 0.3968, 0], ["Co", "3j", 0.3915, 0.2137, 0], ["Co", "3k", 0.0508, 0.7712, 0.5], ["Co", "3k", 0.5338, 0.099, 0.5], ["P", "1e", "2/3", "1/3", 0], ["P", "3j", 0.0785, 0.6278, 0], ["P", "3k", 0.2576, 0.0421, 0.5]], "relaxed_in": "r²SCAN", "starting_structure": "a calculated one from the Materials Cloud three-dimensional crystals database, as copied in the data set Massive Atomic Diversity", "slab": {"atoms": 63, "thickness_A": 13.2, "surface_cell": {"a": 3.53, "b": 15.29, "gamma": 90.0}}}, "ground_state": {"method": "r²SCAN", "program": "dft", "energy_above_hull_meV_per_atom": 0, "magnetic_order": "ferromagnetic"}, "notes_on_the_results": {"notes": ["Another cut of this face gives 2.44 J/m², as the mean of its two sides."]}, "run_times": {"this_property": ["The learned potential PET-OMat, first guess at the structure, which DFT may not use (21 atoms): 11 s on 4 vCPUs (AMD EPYC).", "The learned potential PET-OMat, screening and relaxations of candidate slabs, 3 runs (at most 96 atoms): from 44 s (1 face) to 2.5 min (8 faces) on 16 vCPUs, summing to 4.0 min.", "r²SCAN relaxation in a fixed cell, 4 runs (spin-polarised, cell with vacuum): from 3.3 min (42 atoms, 55 k-points, 6 steps) to 11 min (63 atoms, 33 k-points, 9 steps) on 16 vCPUs (AMD EPYC), summing to 28 min.", "r²SCAN single point, 7 runs (spin-polarised): from 56 s (21 atoms, 931 k-points) to 8.8 min (63 atoms, 64 k-points, cell with vacuum) on 16 vCPUs (AMD EPYC), summing to 31 min.", "Together these used 17 vCPU-hours.", "These runs were for 4 cuts of its faces together."]}}